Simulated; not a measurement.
{"formula": "Ag2Au3", "space_group": "I4/mmm", "property": "plasma frequency and Fermi velocity", "method": {"name": "r²SCAN", "program": "The DFT code and BoltzTraP2 26.3.1", "known_error": "In our tests on 28 metals, its plasma frequencies missed the measured ones by 13% in the median and were mostly too high, most of all in the magnets Fe and FeSn, at 1.7 and 2.6 times the measured."}, "notes": ["BoltzTraP2 interpolated the bands from 1380 irreducible k-points. The sums over the Fermi surface are at 300 K, without spin–orbit coupling. The plasma frequency is Drude's, unscreened. All electrons are taken to have one mean free path λ, which isn't calculated. Correlations that make electrons heavier are left out."], "values": {"plasma_frequency_eV": 8.22, "rms_fermi_velocity_1e5_m_per_s": 13.0, "resistivity_times_mean_free_path_1e-16_ohm_m2": 9.82, "lowest_plasma_frequency_eV": 7.5, "highest_plasma_frequency_eV": 8.56, "resistivity_times_mean_free_path_along_best_axis_1e-16_ohm_m2": 8.94, "resistivity_times_mean_free_path_along_worst_axis_1e-16_ohm_m2": 12.2}, "structure": {"cell": {"a": 2.894, "c": 20.769}, "sites": [["Ag", "4e", 0, 0, 0.4], ["Au", "2a", 0, 0, 0], ["Au", "4e", 0, 0, 0.1991]], "relaxed_in": "r²SCAN", "starting_structure": "a calculated one from the Alexandria database"}, "ground_state": {"method": "r²SCAN", "program": "dft", "energy_above_hull_meV_per_atom": 6, "magnetic_order": "none"}, "notes_on_the_results": {"notes": ["The plasma frequency is 8.56 eV in the ab plane and 7.50 along c, with a root mean square of 8.22.", "The resistivity times λ is 8.94 × 10⁻¹⁶ Ω m² in the ab plane and 12.2 along c, with a harmonic mean of 9.82.", "The remaining notes are on the crystal's structure and ground state.", "Another structure of this formula, one from OQMD in space group P4/m, lies 6 meV per atom below the crystal."]}, "run_times": {"this_property": ["r²SCAN single point with band energies, 5 runs (5 atoms, 484 k-points): from 8 s (bands at 106 k-points) to 17 s (bands at 320 k-points) on 4 vCPUs (AMD EPYC), summing to 67 s.", "r²SCAN single point with band energies, 3 runs (5 atoms, 484 k-points): from 8 s to 10 s (both of those: bands at 690 k-points) on 16 vCPUs (AMD EPYC), summing to 28 s.", "BoltzTraP2, band interpolation and Boltzmann transport, 4 runs (5 atoms, 5 bands): from 15 s (106 irreducible k-points) to 34 s (1,380 irreducible k-points) on 4 vCPUs (Intel Xeon), summing to 92 s.", "Together these used 18 vCPU-minutes."]}}